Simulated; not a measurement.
{"formula": "Tl3Bi2NpTe6", "space_group": "C2/m", "property": "band gap", "method": {"name": "HSE06, without phonons or spin–orbit coupling", "program": "dft", "known_error": "We have no test on such magnets, and in our tests on four magnetic dioxides of actinides HSE06 missed the measured gap by 0.3 eV on average."}, "notes": ["Whether the gap is direct is judged in the zone of the magnetic cell, which is twice as large as the crystal's primitive cell and folds its bands.", "Spin–orbit coupling, which is left out, may narrow or close this gap.", "In our tests on 266 insulators with bismuth, it took 0.45 eV off the gap in the median, and up to 1.7.", "HSE06 with spin–orbit coupling isn't set up here for magnets.", "The remaining notes are on the crystal's structure and ground state.", "A partly filled 5f shell has several states in r²SCAN, and a calculation can end in one that is up to 0.1 eV per atom above the lowest, with another gap and another ranking of the magnetic orders.", "The ground state's moments on neptunium are the spins alone, without the orbital moments that spin–orbit coupling brings. The real moments on neptunium, and their order, may be quite different, or they may vanish.", "The ground state's band edges weren't searched for again with spin–orbit coupling, so its gap with that may be too wide. The ground state's two gaps alone don't show whether spin–orbit coupling has inverted the bands.", "r²SCAN+rVV10 can choose the wrong magnetic order, or give one to a crystal that really has none."], "caution": "The crystal's structure or ground state is in some doubt; see the notes after the results.", "structure": {"cell": {"a": 7.819, "b": 13.542, "c": 8.391, "beta": 108.13}, "sites": [["Tl", "2a", 0, 0, 0], ["Tl", "4g", 0, 0.3345, 0], ["Bi", "4h", 0, 0.1663, 0.5], ["Np", "2d", 0, 0.5, 0.5], ["Te", "4i", 0.2396, 0, 0.7223], ["Te", "8j", 0.2423, 0.3328, 0.7246]], "relaxed_in": "r²SCAN+rVV10", "starting_structure": "a calculated one from the Alexandria database"}, "values": {"band_gap_eV": 1.0, "gap_type": "indirect", "least_direct_gap_eV": 1.18, "band_gap_with_spin_orbit_eV": null}, "ground_state": {"method": "r²SCAN+rVV10", "program": "dft", "energy_above_hull_meV_per_atom": 8, "band_gap_eV": 0.75, "band_gap_with_spin_orbit_eV": 0.14, "magnetic_order": "antiferromagnetic", "kind_of_order_is_decided_in_this_method": false}, "notes_on_the_results": {"notes": ["The remaining notes are on the crystal's structure and ground state.", "Its orders lie further apart than couplings of spins could put them, mostly by their fillings of the 5f orbitals, so the order is in doubt."]}, "run_times": {"this_property": ["HSE06 single point with band energies, 2 runs (24 atoms, 12 k-points, bands at 7 k-points, spin-polarised): 45 to 61 min each on 32 vCPUs (Intel Xeon).", "PBEsol+U single point, 2 runs (24 atoms, 4 k-points, spin-polarised): 52 s to 12 min each on 4 vCPUs (Intel Xeon).", "PBEsol+U search for the lowest filling of the orbitals (24 atoms, 4 k-points, spin-polarised, light settings): 12 min on 4 vCPUs (Intel Xeon).", "Together these used 59 vCPU-hours."]}}